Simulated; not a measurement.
{"formula": "SnSb2Te4", "space_group": "R-3m", "property": "vacancy", "of": {"defect": "Te vacancy", "site": ["Te", "6c", 0, 0, 0.1317], "charge": 0}, "method": {"name": "r²SCAN+rVV10 supercell, relaxed in a fixed cell", "program": "dft", "known_error": "In 25 pure metals the vacancy's energy was 0.3 eV from the measured one on average and up to 1.1 eV off, and five vacancies other than O's in compounds with a gap were 0.2 to 1.1 eV too low; no alloy or metallic compound was checked, and of magnetic compounds only two oxides, whose O vacancies were 0.3 and 0.9 eV too high."}, "notes": ["It is in a supercell of 63 atoms that repeats every 13.0 Å.", "In the compound the chemical potential of Te is at most its element's, and wherever it is lower, the vacancy costs less by as much.", "Only the neutral defect was calculated, though in a crystal with a gap a charged one may cost less.", "An element's sites are numbered in the order in which the structure lists them.", "The values leave out spin–orbit coupling.", "The remaining notes are on the crystal's structure and ground state.", "Without spin–orbit coupling, a narrow gap in r²SCAN+rVV10 of a compound of Sb, Te, Hg or Tl can be too wide as well as too narrow.", "With spin–orbit coupling a gap in r²SCAN+rVV10 is usually too narrow, so it needn't be nearer the real one than the gap without."], "values": {"formation_energy_with_its_atom_put_in_its_element_eV": 1.69, "element_as": "trigonal Te (space group P3_121)", "change_of_net_moment_muB": 0.0}, "structure": {"cell": {"a": 4.337, "c": 41.917}, "sites": [["Sn", "3a", 0, 0, 0], ["Sb", "6c", 0, 0, 0.4254], ["Te", "6c", 0, 0, 0.1317], ["Te", "6c", 0, 0, 0.2884]], "relaxed_in": "r²SCAN+rVV10", "starting_structure": "a calculated one from the Materials Project"}, "ground_state": {"method": "r²SCAN+rVV10", "program": "dft", "energy_above_hull_meV_per_atom": 1, "magnetic_order": "none"}, "notes_on_the_results": {"notes": ["Of the sites that DFT relaxed, the cheapest is Te1. With no atom moved, it would take 1.80 eV in a run without spin, and perhaps far less with spin.", "Relaxing moves the nearest atoms: 3 Sb by between 0.32 Å inwards and 0.04 Å outwards.", "The crystal's gap in r²SCAN+rVV10 is 0.34 eV, and the vacancy leaves no level deep in it, and no free electrons or holes. Its filled levels lie in the valence band or near it, so any electrons that it frees lie that low, which doesn't rule out a deep donor.", "A learned potential (PET-OMat) gave DFT its first guesses, and found no other low minimum by pushing the atoms around this vacancy. From the undistorted crystal, DFT reached the same energy. Also relaxed: Te2 from a pushed guess, 0.10 eV higher (its largest move is Sb's 0.68 Å and its shortest new contact is Sb–Sb at 3.16 Å); Te2 from its first guess, 0.15 eV higher (its largest move is Sb's 0.88 Å and its shortest new contact is Sb–Sb at 3.48 Å)."]}, "run_times": {"this_property": ["The learned potential PET-OMat, relaxations of a supercell with a vacancy (62 atoms, 2 defect positions): 30 s on 16 vCPUs (AMD EPYC).", "r²SCAN+rVV10 relaxation in a fixed cell, 4 runs (6 k-points): from 34 s (63 atoms, 6 steps) to 2.4 min (62 atoms, 8 steps) on 16 vCPUs, summing to 5.6 min.", "r²SCAN+rVV10 single point, 8 runs (62 atoms): from 31 s (6 k-points, spin-polarised) to 1.9 min (3×3×3 k-mesh) on 16 vCPUs, summing to 9.1 min.", "r²SCAN+rVV10 single point, 4 runs: from 6 s (7 atoms, 54 k-points) to 83 s (62 atoms, 6 k-points) on 4 vCPUs, summing to 3.1 min.", "r²SCAN+rVV10 single point (62 atoms, 6 k-points, spin-polarised): 5 s on one H100 GPU.", "r²SCAN+rVV10 single point, 3 runs (62 atoms, 6 k-points, spin-polarised): 71 to 87 s each on 16 vCPUs (AMD EPYC), summing to 4.0 min.", "r²SCAN+rVV10 relaxation in a fixed cell (62 atoms, 6 k-points, 10 steps): 7 s on one H100 GPU.", "r²SCAN+rVV10 relaxation in a fixed cell (62 atoms, 6 k-points, 11 steps): 2.4 min on 16 vCPUs (Intel Xeon).", "Together these used 6.0 vCPU-hours and 12 s of an H100.", "Its runs, timed or not, include those on the perfect crystal, but not any shared ones behind its element's energy."]}}